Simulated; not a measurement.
{"formula": "C10H20CuN2O6", "space_group": "P2_1/c", "property": "electric field gradients and quadrupole couplings", "method": {"name": "r²SCAN+rVV10", "program": "dft", "known_error": "In our tests on 74 crystals, none a known magnet or with a U, 83 quadrupole couplings lay typically 10% from the measured ones, but small ones can be far off, and in four salts with nearly degenerate d orbitals Fe's Mössbauer splittings were mostly 1.6 to 3 times too large."}, "notes": ["The gradients are for atoms at rest. Vzz is the tensor's principal value of largest size. A coupling is the size of eQVzz/h, for the isotope's tabulated quadrupole moment Q (Stone, IAEA, INDC(NDS)-0833, 2021). A site's number counts its element's sites in the structure's order.", "The gradients are those of the magnetic state, whose order, uneven filling of the orbitals or slight distortion can give a site a gradient or an asymmetry that the structure's symmetry forbids. Where it makes a site's atoms differ, the largest is given. An NQR line leaves out the hyperfine field of that order, which would split it.", "Our tests had no ²H, and no ¹⁴N in a molecule. Where water or a CH₃, NH₃ or NH₄ group turns, a measured coupling is an average, and can be far smaller.", "The remaining notes are on the crystal's structure and ground state.", "r²SCAN binds monovalent Cu in oxides too weakly against divalent Cu and the metal, by about 0.1 eV for each Cu atom in our test against measurement. So it makes Cu₂O unstable against CuO and Cu, though the real one is stable.", "Without a U, the gap in r²SCAN+rVV10 of a compound with moments on an open d shell can be several times too narrow.", "r²SCAN+rVV10 can choose the wrong magnetic order, or give one to a crystal that really has none."], "caution": "Some of these results are doubtful; see the notes after them.", "structure": {"cell": {"a": 12.295, "b": 6.042, "c": 10.117, "beta": 113.13}, "sites": [["N", "4e", 0.0766, 0.2238, 0.596], ["H", "4e", 0.016, 0.1284, 0.615], ["H", "4e", 0.1116, 0.1363, 0.5356], ["H", "4e", 0.1849, 0.1539, 0.8142], ["H", "4e", 0.19, 0.7046, 0.4692], ["H", "4e", 0.2776, 0.6911, 0.7096], ["H", "4e", 0.3063, 0.1994, 0.6617], ["H", "4e", 0.3575, 0.1622, 0.3289], ["H", "4e", 0.4106, 0.7408, 0.5801], ["H", "4e", 0.427, 0.0501, 0.0742], ["H", "4e", 0.4828, 0.5909, 0.7416], ["Cu", "2a", 0, 0, 0], ["C", "4e", 0.1302, 0.0099, 0.2913], ["C", "4e", 0.1703, 0.214, 0.2353], ["C", "4e", 0.2876, 0.1641, 0.2209], ["C", "4e", 0.292, 0.5532, 0.6469], ["C", "4e", 0.4106, 0.5855, 0.6355], ["O", "4e", 0.0527, 0.6136, 0.7007], ["O", "4e", 0.1777, 0.5309, 0.9233], ["O", "4e", 0.1989, 0.5518, 0.5075]], "relaxed_in": "r²SCAN+rVV10", "starting_structure": "a measured one from the Crystallography Open Database"}, "values": {"sites": {"N": {"Vzz_1e21_V_per_m2": -5.84, "asymmetry": 0.47, "isotope": "14N", "quadrupole_coupling_size_MHz": 2.89, "highest_NQR_line_MHz": 2.51}, "H1": {"Vzz_1e21_V_per_m2": 3.45, "asymmetry": 0.1, "isotope": "2H", "quadrupole_coupling_size_MHz": 0.238, "highest_NQR_line_MHz": 0.185}, "H2": {"Vzz_1e21_V_per_m2": 3.1, "asymmetry": 0.12, "isotope": "2H", "quadrupole_coupling_size_MHz": 0.214, "highest_NQR_line_MHz": 0.167}, "H3": {"Vzz_1e21_V_per_m2": 2.52, "asymmetry": 0.05, "isotope": "2H", "quadrupole_coupling_size_MHz": 0.174, "highest_NQR_line_MHz": 0.133}, "H4": {"Vzz_1e21_V_per_m2": 2.96, "asymmetry": 0.17, "isotope": "2H", "quadrupole_coupling_size_MHz": 0.204, "highest_NQR_line_MHz": 0.162}, "H5": {"Vzz_1e21_V_per_m2": 2.55, "asymmetry": 0.03, "isotope": "2H", "quadrupole_coupling_size_MHz": 0.176, "highest_NQR_line_MHz": 0.133}, "H6": {"Vzz_1e21_V_per_m2": 2.67, "asymmetry": 0.04, "isotope": "2H", "quadrupole_coupling_size_MHz": 0.185, "highest_NQR_line_MHz": 0.14}, "H7": {"Vzz_1e21_V_per_m2": 2.77, "asymmetry": 0.04, "isotope": "2H", "quadrupole_coupling_size_MHz": 0.191, "highest_NQR_line_MHz": 0.145}, "H8": {"Vzz_1e21_V_per_m2": 2.8, "asymmetry": 0.02, "isotope": "2H", "quadrupole_coupling_size_MHz": 0.194, "highest_NQR_line_MHz": 0.146}, "H9": {"Vzz_1e21_V_per_m2": 2.8, "asymmetry": 0.02, "isotope": "2H", "quadrupole_coupling_size_MHz": 0.193, "highest_NQR_line_MHz": 0.146}, "H10": {"Vzz_1e21_V_per_m2": 2.82, "asymmetry": 0.02, "isotope": "2H", "quadrupole_coupling_size_MHz": 0.195, "highest_NQR_line_MHz": 0.147}, "Cu": {"Vzz_1e21_V_per_m2": -12.5, "asymmetry": 0.27, "Vzz_axis": "at 87° to its shortest bond (to N)", "isotope": "63Cu", "quadrupole_coupling_size_MHz": 66.6, "highest_NQR_line_MHz": 33.7}, "C1": {"Vzz_1e21_V_per_m2": 4.11, "asymmetry": 0.43}, "C2": {"Vzz_1e21_V_per_m2": 2.68, "asymmetry": 0.49}, "C3": {"Vzz_1e21_V_per_m2": 0.84, "asymmetry": 0.57}, "C4": {"Vzz_1e21_V_per_m2": 3.31, "asymmetry": 0.11}, "C5": {"Vzz_1e21_V_per_m2": 0.32, "asymmetry": 0.21}, "O1": {"Vzz_1e21_V_per_m2": -9.57, "asymmetry": 0.95, "isotope": "17O", "quadrupole_coupling_size_MHz": 5.92, "highest_NQR_line_MHz": 1.58}, "O2": {"Vzz_1e21_V_per_m2": -12.7, "asymmetry": 0.5, "isotope": "17O", "quadrupole_coupling_size_MHz": 7.88, "highest_NQR_line_MHz": 2.26}, "O3": {"Vzz_1e21_V_per_m2": 15.2, "asymmetry": 0.93, "isotope": "17O", "quadrupole_coupling_size_MHz": 9.44, "highest_NQR_line_MHz": 2.52}}}, "ground_state": {"method": "r²SCAN+rVV10", "program": "dft", "energy_above_hull_meV_per_atom": 124, "magnetic_order": "ferromagnetic", "kind_of_order_is_decided_in_this_method": false}, "notes_on_the_results": {"notes": ["By Löwdin's projections, Cu's d orbitals hold 9.32 electrons, and dxy + dx²−y² − (dxz + dyz)/2 − dz² is −0.60, with z along the axis of Vzz. These counts move charge from anions to cations, so they compare only between sites with like neighbours, and to about 0.03 electron. A positive imbalance makes Vzz more positive, but uneven p orbitals, which aren't counted, often outweigh it.", "Where the asymmetry is near 1, Vzz's sign and axis say little.", "The remaining notes are on the crystal's structure and ground state.", "Its volume ends 5% smaller than in the measured structure from which it began. The calculation leaves out thermal and zero-point expansion.", "The magnetic order is undecided, since the lowest states are too close to rank with confidence."]}, "run_times": {"this_property": ["r²SCAN+rVV10 single point with electric field gradients (78 atoms, 72 k-points, spin-polarised): 2.1 min on 16 vCPUs (Intel Xeon).", "r²SCAN+rVV10 single point (78 atoms, 72 k-points, spin-polarised): 2.6 min on 16 vCPUs (Intel Xeon).", "Together these used 75 vCPU-minutes."]}}